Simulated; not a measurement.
{"formula": "Y2Ge2O7", "space_group": "Fd-3m", "property": "core-level binding energy in X-ray photoemission", "of": {"line": "O 1s"}, "method": {"name": "HSE06 without the valence electrons' spin–orbit coupling, with a core electron taken out of one atom in a supercell of 88 atoms, and the valence electrons relaxed (ΔSCF)", "program": "dft", "known_error": "In our tests without moments, this calculation in HSE06 missed 25 measured lines of B to Ti by 0.45 eV on average, mostly on the low side."}, "notes": ["The hole leaves the supercell charged. The DFT code adds 0.50 eV for its periodic images, with the electrons' permittivity of 4.1 that it gives in r²SCAN.", "Counted from the valence band's top, an energy tells as much of that top as of the atom's charge, and a spectrum that is counted from the Fermi level would lie higher.", "The sites of O are numbered as the structure lists them, and a value without a site is the mean over its atoms.", "The energies are the calculation's own, with no measured line to set their scale. In the supercell, the DFT code's search for a lower state of the electrons was off. Satellites, vibrations and surfaces are left out.", "The remaining notes are on the crystal's structure and ground state.", "The gap in r²SCAN is typically 20 to 30% too narrow, by our tests."], "structure": {"origin_choice": 2, "cell": {"a": 9.915}, "sites": [["Y", "16c", 0, 0, 0], ["Ge", "16d", 0.5, 0.5, 0.5], ["O", "8a", 0.125, 0.125, 0.125], ["O", "48f", 0.4236, 0.125, 0.125]], "relaxed_in": "r²SCAN", "starting_structure": "a calculated one from the Materials Project"}, "values": {"binding_energy_from_the_valence_band_top_eV": 526.73, "binding_energy_from_the_valence_band_top_by_site_eV": {"O1": 526.9, "O2": 526.7}, "counted_from": "the valence band's top"}, "ground_state": {"method": "r²SCAN", "program": "dft", "energy_above_hull_meV_per_atom": 0, "magnetic_order": "none"}, "notes_on_the_results": {"notes": ["The same calculation in plain r²SCAN gives a mean of 528.21 eV. Part of that difference is the core's own, and alike in all of the element's crystals."]}, "run_times": {"this_property": ["HSE06 single point (22 atoms, 16 k-points): 10 s on 16 vCPUs (AMD EPYC).", "r²SCAN DFPT permittivity and Born charges with their ground state (22 atoms, 4×4×4 k-mesh, further k-points of its own for the field's response): 13 s on 16 vCPUs (AMD EPYC).", "pydefect, image-charge correction: 2 s on 4 vCPUs (AMD EPYC).", "HSE06 ΔSCF core-level binding energy from a ground state and a spin-polarised core-hole run, 2 runs (88 atoms, 4 k-points): 20 to 32 min each on 16 vCPUs (AMD EPYC).", "r²SCAN single point (22 atoms, 16 k-points): 5 s on 4 vCPUs (AMD EPYC).", "r²SCAN ΔSCF core-level binding energy from a ground state and a spin-polarised core-hole run, 2 runs (88 atoms, 4 k-points): 41 to 59 s each on 16 vCPUs (AMD EPYC).", "Together these used 15 vCPU-hours."]}}